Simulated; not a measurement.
{"formula": "Cu6ZnGa2", "space_group": "C2/m", "property": "Bader charges", "method": {"name": "r²SCAN, with Bader's analysis of the density", "program": "our DFT code", "known_error": "In our tests on over 100 crystals, our DFT code's and VASP's mean charges of an element differed by 0.01 e in the median, and by about 0.3 e at most, in perchlorates, where our DFT code's match a calculation with all the electrons."}, "notes": ["A Bader charge is not an oxidation state: in a salt it's usually smaller, and in an alloy it also counts how the atoms share the space.", "Our own script averages the atoms' charges, and gives any maximum of the density on a bond between two like atoms of a non-metal or metalloid to those atoms.", "Electrons between the atoms, as in an electride, count as an atom's unless the density has a maximum there."], "structure": {"cell": {"a": 11.228, "b": 3.539, "c": 5.901, "beta": 108.75}, "sites": [["Cu", "4i", 0.2213, 0, 0.3353], ["Cu", "4i", 0.335, 0, -0.0021], ["Cu", "4i", 0.4466, 0, 0.667], ["Zn", "2a", 0, 0, 0], ["Ga", "4i", 0.1199, 0, 0.6705]], "relaxed_in": "r²SCAN", "starting_structure": "a calculated one from the Alexandria database"}, "values": {"mean_charges_e": {"Cu": -0.1, "Zn": 0.2, "Ga": 0.2}, "mean_basin_volumes_Å3": {"Cu": 12.1, "Zn": 11.9, "Ga": 13.1}}, "ground_state": {"method": "r²SCAN", "program": "our DFT code", "energy_above_hull_meV_per_atom": 24, "magnetic_order": "none"}, "run_times": {"this_property": ["Our DFT code, r²SCAN single point with Bader charges (9 atoms, 784 k-points): 18 s on 16 vCPUs (AMD EPYC)."]}}